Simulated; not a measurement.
{"formula": "TiVGa", "space_group": "P4/nmm", "property": "Bader charges", "method": {"name": "r²SCAN, with Bader's analysis of the density", "program": "our DFT code", "known_error": "In our tests on over 100 crystals, our DFT code's and VASP's mean charges of an element differed by 0.01 e in the median, and by about 0.3 e at most, in perchlorates, where our DFT code's match a calculation with all the electrons."}, "notes": ["A Bader charge is not an oxidation state: in a salt it's usually smaller, and in an alloy it also counts how the atoms share the space.", "Our own script averages the atoms' charges, and gives any maximum of the density on a bond between two like atoms of a non-metal or metalloid to those atoms.", "Electrons between the atoms, as in an electride, count as an atom's unless the density has a maximum there."], "caution": "Some of these results are doubtful; see the notes after them.", "structure": {"origin_choice": 2, "cell": {"a": 3.124, "c": 9.182}, "sites": [["Ti", "2c", 0.25, 0.25, 0.0934], ["V", "2c", 0.25, 0.25, 0.4327], ["Ga", "2c", 0.25, 0.25, 0.726]], "relaxed_in": "r²SCAN", "starting_structure": "a calculated one from the Alexandria database"}, "values": {"mean_charges_e": {"Ti": null, "V": 0.4, "Ga": -1.01}, "mean_basin_volumes_Å3": {"Ti": 13.4, "V": 12.1, "Ga": 18.6}, "electrons_outside_the_atoms_per_formula_unit": null}, "ground_state": {"method": "r²SCAN", "program": "our DFT code", "energy_above_hull_meV_per_atom": 99, "magnetic_order": "none"}, "notes_on_the_results": {"notes": ["The density has maxima away from the nuclei, whose 0.14 electrons per formula unit belong to no atom.", "Some are so faint that a small change of the density could remove them. Ti has +0.75 e with them and about +0.61 without, so its charge is not settled."]}, "run_times": {"this_property": ["Our DFT code, r²SCAN single point with Bader charges (6 atoms, 968 k-points): 22 s on 4 vCPUs (AMD EPYC)."]}}